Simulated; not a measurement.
{"formula": "UO2(SeO4)", "space_group": "P2_1/c", "property": "effective masses", "method": {"name": "r²SCAN without spin–orbit coupling or phonons, as the bare bands' conductivity masses, averaged over each edge's carriers at 300 K", "program": "The DFT code and BoltzTraP2 26.3.1"}, "notes": ["A carrier's mass is the harmonic mean over directions.", "The distance to the next band is the least at one k-point, among the states within 0.1 eV of the edge.", "A density-of-states mass gives the effective density of states at 300 K, and can lie under the conductivity mass where a band isn't parabolic.", "Values are capped at 50 mₑ. A heavier mass is only rough, and the interpolation's noise can make it far too light.", "In reality an actinide's 5f bands are much changed by spin–orbit coupling and by correlation, which are left out, so the figures for any edge that is made of them are only a rough guide.", "Coordinates of k are in the reciprocal axes of the conventional cell.", "The remaining notes are on the crystal's structure and ground state.", "Where empty 5f levels set the gap, that in r²SCAN can be far narrower than a hybrid functional's, and we haven't tested it against measurement.", "With spin–orbit coupling a gap in r²SCAN is usually too narrow, so it needn't be nearer the real one than the gap without."], "caution": "Some of these results are doubtful; see the notes after them.", "values": {"electron_mass_mₑ": 43, "electron_masses_by_direction_mₑ": {"at 2° from the normal to the bc plane": 24, "at 2° from c": 46, "along b": "over 50"}, "electron_density_of_states_mass_mₑ": 23, "effective_density_of_conduction_states_at_300_K_per_cm3": 2.9e+21, "conduction_bottom_at": "Γ", "distance_to_the_next_conduction_band_eV": 0.0, "hole_mass_mₑ": 6.7, "hole_masses_by_direction_mₑ": {"at 3° from the normal to the ab plane": 3.5, "along b": 8.3, "at 3° from a": 24}, "hole_density_of_states_mass_mₑ": 8.6, "effective_density_of_valence_states_at_300_K_per_cm3": 6.3e+20, "valence_top_at": "Γ", "distance_to_the_next_valence_band_eV": 0.0}, "structure": {"cell": {"a": 6.921, "b": 5.604, "c": 13.374, "beta": 104.11}, "sites": [["U", "4e", 0.1641, 0.2098, 0.3508], ["Se", "4e", 0.2972, 0.5505, 0.6121], ["O", "4e", 0.0745, 0.015, 0.7827], ["O", "4e", 0.1554, 0.7147, 0.1148], ["O", "4e", 0.1978, 0.1209, 0.0142], ["O", "4e", 0.2334, 0.5676, 0.91], ["O", "4e", 0.3235, 0.1062, 0.2183], ["O", "4e", 0.4847, 0.1413, 0.8988]], "relaxed_in": "r²SCAN", "starting_structure": "a calculated one from the Materials Project"}, "ground_state": {"method": "r²SCAN", "program": "dft", "energy_above_hull_meV_per_atom": 0, "magnetic_order": "none"}, "notes_on_the_results": {"notes": ["Electrons, whose edge lies at Γ: 23.7 mₑ at 2° from the normal to the bc plane, 46.1 at 2° from c and 180 along b, with a harmonic mean of 43.3. Their density-of-states mass, with all bands and valleys, is 23.5 mₑ. At the edge's own wavevector, the next band lies 0.04 eV higher. Among the states within 0.1 eV of the edge, that vertical distance falls to zero.", "With spin–orbit coupling the conduction bottom is at a point near k = (0.13, 0, −0.25), so the electrons' masses may differ from these.", "With spin–orbit coupling the valence top is at a point near k = (0.21, 0, −0.08), so the holes' masses may differ from these.", "The remaining notes are on the crystal's structure and ground state.", "The ground state's band edges weren't searched for again with spin–orbit coupling, so its gap with that may be too wide."], "on_the_method": {"known_error": "We have no test on bands as narrow as its electrons' and holes', whose masses depend strongly on the functional, and whose real carriers often hop as small polarons."}}, "run_times": {"this_property": ["r²SCAN single point with band energies, 5 runs (32 atoms, 24 k-points): from 18 s (bands at 39 k-points) to 56 s (bands at 320 k-points) on 16 vCPUs (AMD EPYC), summing to 3.5 min.", "r²SCAN single point with band energies (32 atoms, 24 k-points, bands at 2 k-points): 28 s on 4 vCPUs (AMD EPYC).", "BoltzTraP2, band interpolation and Boltzmann transport (32 atoms, 26 bands, 473 irreducible k-points): 9 s on 4 vCPUs (AMD EPYC).", "Together these used 59 vCPU-minutes."]}}